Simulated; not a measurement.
{"material": "amorphous SiO₂/largely crystalline HfO₂ with an oxide layer of 75% Sr and 25% Eu", "family": "dipole layers between amorphous silica and largely crystalline hafnia", "design": {"dopant": "Eu", "codopant": "Sr", "share": 75}, "added_cations_1e14_per_cm2": {"Eu": 1.81, "Sr": 5.44}, "method": "Learned potentials made this structure. NEP89 quenched the two films, and PET-MAD relaxed them, and then, with every mass set to 25 u, melted the middle of the stack at 5000 K, held it at 3200 K for 4.5 ps, cooled it to 1400 K in 9 ps and then to 100 K, and relaxed it. r²SCAN in VASP at 420 eV (PAW, Γ point, dipole correction) then relaxed it for up to 12 steps, towards 0.12 eV/Å. Atoms tagged 0 stayed where the potentials put them, and those tagged 2 moved as one body. A threshold shift is the vacuum step of a blank, which is the same stack with a layer of HfO₂, less this stack's. The learned potential is poor for open 4f shells, so it melted Y in place of Eu, and only the DFT relaxation tells the two apart. There Eu is trivalent, with its 4f electrons held in the core, so their levels are left out of the gap. Our DFT code has no PAW file of Eu, Gd or Yb with 4f in the core, so VASP calculated these cells. The undoped ones are our DFT code's.", "check_against_measurements": "This method missed its check: for six elements, differences between mean shifts were 0.32 V off, where 0.25 was allowed and predicting no change gives 0.44. That supports a large change's direction, and not its size. The other quantities are unchecked. No measured shift was compared for Eu. Measured with Sr alone, in other stacks: the most negative of five caps of unknown dose (Kirsch et al., Applied Physics Letters, 2008), whose shifts were 0.25 to 0.6 V in size (Sivasubramani et al., VLSI Symposium 2007).", "limits": "There is no silicon channel, gate metal or fixed charge, and the layer was put at the interface by hand. The potentials have no explicit long-range electrostatics. PET-MAD's energies favour large dipoles more than r²SCAN's do, so it probably exaggerates differences between layers. The slab's free faces can set its gap. The melt's height is fixed by an assumed volume for each oxide, which the added thickness mostly repeats.", "note": "This is one small glass. Its step scatters from glass to glass by 0.6 to 1.2 V, depending on the layer, so only the mean of many is a prediction. A state's shares are of its weight inside VASP's PAW spheres, and another division would give other shares.", "zero_of_the_shifts": "The blank only adds HfO₂ to HfO₂, which should shift nothing, yet its vacuum step lies 0.26 ± 0.05 V from that of the stack with no layer, for an unknown cause. So the zero of these shifts is unsure by about that much, and those from the blank were mostly more negative than the measured ones.", "threshold_shift_of_all_cells_V": {"mean": -1.008, "standard_error": 0.083, "cells": 128, "mean_from_the_stack_with_no_layer": -0.743}, "r2SCAN": {"vacuum_step_hafnia_less_silica_eV": -1.327, "slab_gap_eV": 3.815, "highest_filled_state_shares": {"O": 0.9, "Si": 0.0, "Hf": 0.09, "Sr": 0.0, "Eu": 0.0}, "lowest_empty_state_shares": {"O": 0.15, "Si": 0.0, "Hf": 0.79, "Sr": 0.0, "Eu": 0.06}, "threshold_shift_V": -0.673, "largest_force_left_eV_per_angstrom": 0.218, "dopants": {"Eu": {"effective_coordination_number": 6.17, "oxygen_bond_angstrom": 2.375, "share_of_its_oxygens_on_Si": 0.43, "share_of_its_oxygens_on_Hf": 0.71}, "Sr": {"effective_coordination_number": 4.59, "oxygen_bond_angstrom": 2.515, "share_of_its_oxygens_on_Si": 0.69, "share_of_its_oxygens_on_Hf": 0.5}}, "Si_O_Si_bridges": 40, "oxygens_on_one_Si": 16, "O_O_bonds": 0}, "HSE06_on_that_structure": {"slab_gap_eV": 4.86}, "structure_from_the_learned_potentials": {"cell_angstrom": [10.5, 10.5, 29.0], "elements": "O O O O Si O O Si O O O Si O O Si O O Si O O O O O O O O O O Si O Si O Si O O Si O Si O O O O Si O Si O O Si O O Si Si Si O O Si O O O O O Si Si O Si Si O Si Si Si O O O O O O O O O O O Hf Hf O Hf Hf O O O O O O O O O O O O O Hf O Hf O Hf O O O Hf O O O O Hf O O O O O Hf O Hf O Hf Hf Hf Hf Hf Hf Hf Hf O O O Hf Hf O O Hf O O O Hf O Hf Sr O O Sr Sr O O O Eu Eu O Sr O O Sr O Sr", "tags": "10111101010011110011001101001001100010001001010101010111000000010100100111211111222121211122212122222212121112221111221211211111212212222222111211111111111111111", "positions_angstrom": [[0.815, 1.596, 10.018], [8.316, 8.392, 5.346], [5.262, 10.249, 13.75], [3.393, 7.469, 15.353], [10.235, 2.623, 10.71], [6.463, 3.556, 10.7], [6.318, 6.711, 5.167], [1.446, 3.135, 13.361], [1.421, 1.264, 5.421], [6.274, 0.373, 10.237], [6.534, 1.057, 5.846], [5.37, 5.598, 5.859], [3.805, 10.056, 10.095], [4.521, 4.961, 9.32], [6.89, 9.473, 10.857], [8.833, 2.062, 11.377], [9.181, 1.003, 5.487], [1.27, 0.757, 8.718], [7.521, 9.974, 12.271], [6.532, 1.918, 12.773], [0.269, 9.429, 5.622], [5.67, 9.144, 5.654], [5.894, 8.265, 10.993], [3.212, 7.401, 9.101], [2.613, 5.385, 7.462], [6.616, 3.805, 14.971], [7.86, 4.992, 8.023], [8.038, 2.604, 7.204], [4.827, 3.596, 10.249], [3.978, 0.631, 5.622], [2.709, 4.539, 6.078], [9.174, 5.99, 10.09], [2.701, 8.834, 9.97], [3.137, 3.019, 6.375], [5.168, 0.045, 7.919], [8.206, 8.943, 8.246], [1.478, 9.678, 9.252], [0.126, 0.5, 6.005], [1.202, 4.577, 5.486], [2.591, 0.856, 7.791], [2.216, 4.584, 13.558], [9.595, 8.329, 7.668], [6.825, 8.054, 5.929], [5.262, 4.939, 18.511], [2.78, 1.459, 6.29], [4.525, 2.166, 9.522], [8.992, 4.563, 5.684], [7.237, 4.936, 13.955], [10.44, 6.802, 5.693], [0.65, 3.348, 11.863], [10.389, 5.257, 6.166], [4.107, 6.225, 16.111], [3.793, 6.082, 8.303], [8.247, 5.855, 14.864], [9.67, 3.517, 9.519], [6.716, 0.342, 13.403], [3.939, 5.173, 5.19], [8.042, 10.459, 7.681], [7.034, 8.044, 7.558], [0.086, 0.824, 7.617], [4.993, 6.322, 7.26], [9.786, 8.22, 6.052], [7.77, 4.099, 6.674], [8.125, 8.995, 9.845], [9.235, 4.966, 8.893], [4.898, 0.554, 9.426], [6.305, 4.276, 6.015], [5.329, 0.082, 6.296], [7.482, 2.863, 11.841], [7.97, 1.132, 6.569], [10.423, 5.112, 7.801], [2.335, 8.259, 11.421], [3.09, 6.22, 17.474], [9.804, 3.546, 20.092], [5.69, 7.046, 23.778], [9.359, 6.962, 20.139], [4.115, 3.526, 20.253], [10.464, 5.501, 17.603], [4.63, 0.168, 20.152], [7.003, 3.328, 19.92], [8.452, 1.795, 22.016], [1.732, 8.792, 23.405], [4.318, 0.043, 22.305], [4.828, 1.748, 17.899], [9.566, 3.545, 22.305], [5.392, 2.122, 19.692], [5.73, 5.289, 21.822], [0.464, 7.396, 15.728], [5.123, 9.562, 17.668], [4.549, 6.946, 20.186], [8.131, 7.041, 23.831], [2.88, 0.042, 23.829], [3.203, 5.293, 22.017], [0.302, 8.591, 18.216], [0.439, 7.044, 23.777], [1.779, 4.149, 19.235], [5.69, 3.542, 23.78], [0.482, 8.791, 21.82], [2.88, 3.542, 23.833], [1.731, 5.292, 23.405], [8.131, 0.042, 23.829], [6.984, 8.791, 23.406], [10.135, 1.94, 17.974], [1.732, 1.79, 23.405], [2.232, 2.048, 17.674], [0.48, 5.293, 21.819], [8.414, 8.382, 17.052], [1.27, 8.982, 19.864], [2.986, 8.803, 18.692], [3.203, 1.794, 22.016], [8.454, 8.792, 22.016], [8.451, 5.294, 22.015], [0.203, 5.491, 19.578], [5.687, 6.492, 16.292], [0.393, 2.925, 14.551], [1.765, 6.748, 19.861], [8.131, 3.544, 23.832], [5.73, 1.784, 21.823], [6.416, 4.557, 16.924], [0.48, 1.784, 21.821], [3.347, 0.342, 17.875], [9.93, 10.191, 20.15], [6.983, 1.791, 23.407], [5.116, 8.824, 19.464], [1.964, 8.102, 16.812], [3.438, 5.395, 19.404], [1.087, 2.169, 19.29], [8.422, 2.23, 18.97], [4.317, 3.544, 22.309], [8.644, 9.081, 18.953], [2.88, 7.042, 23.83], [5.731, 8.79, 21.822], [2.494, 9.932, 16.249], [9.568, 0.043, 22.304], [6.983, 5.292, 23.407], [3.203, 8.792, 22.015], [0.44, 3.544, 23.775], [4.318, 7.044, 22.306], [5.69, 0.044, 23.778], [0.439, 0.043, 23.777], [7.584, 2.911, 17.339], [9.252, 6.678, 16.466], [6.973, 8.036, 19.447], [9.568, 7.043, 22.304], [2.999, 9.962, 13.475], [1.998, 0.389, 19.595], [2.675, 2.054, 13.413], [6.885, 6.212, 10.824], [6.27, 8.898, 15.746], [7.598, 0.322, 14.735], [4.05, 4.652, 15.673], [3.933, 3.942, 11.518], [4.381, 3.749, 13.645], [6.975, 5.775, 19.86], [7.647, 0.381, 19.0], [1.88, 5.813, 11.485], [7.825, 5.619, 17.792], [5.963, 5.524, 13.17], [8.907, 2.055, 15.517], [8.063, 4.099, 12.767], [1.668, 4.047, 16.391]]}, "structure_after_r2SCAN": {"cell_angstrom": [10.5, 10.5, 29.0], "elements": "O O O O Si O O Si O O O Si O O Si O O Si O O O O O O O O O O Si O Si O Si O O Si O Si O O O O Si O Si O O Si O O Si Si Si O O Si O O O O O Si Si O Si Si O Si Si Si O O O O O O O O O O O Hf Hf O Hf Hf O O O O O O O O O O O O O Hf O Hf O Hf O O O Hf O O O O Hf O O O O O Hf O Hf O Hf Hf Hf Hf Hf Hf Hf Hf O O O Hf Hf O O Hf O O O Hf O Hf Sr O O Sr Sr O O O Eu Eu O Sr O O Sr O Sr", "tags": "10111101010011110011001101001001100010001001010101010111000000010100100111211111222121211122212122222212121112221111221211211111212212222222111211111111111111111", "positions_angstrom": [[0.754, 1.585, 10.002], [8.316, 8.392, 5.346], [4.987, 10.292, 13.518], [2.885, 7.504, 15.055], [10.104, 2.578, 10.614], [6.402, 3.51, 10.544], [6.318, 6.711, 5.167], [1.149, 3.162, 13.24], [1.421, 1.264, 5.421], [6.216, 0.36, 10.229], [6.534, 1.057, 5.846], [5.37, 5.598, 5.859], [3.732, 10.061, 10.087], [4.537, 4.96, 9.291], [6.825, 9.447, 10.815], [8.703, 1.986, 11.247], [9.181, 1.003, 5.487], [1.27, 0.757, 8.718], [7.379, 9.91, 12.274], [6.405, 1.895, 12.636], [0.269, 9.429, 5.622], [5.67, 9.144, 5.654], [5.826, 8.242, 10.842], [3.237, 7.442, 9.043], [2.613, 5.385, 7.462], [6.286, 3.908, 14.706], [7.86, 4.992, 8.023], [8.038, 2.604, 7.204], [4.767, 3.534, 10.128], [3.978, 0.631, 5.622], [2.709, 4.539, 6.078], [9.225, 5.972, 10.121], [2.655, 8.804, 9.927], [3.137, 3.019, 6.375], [5.168, 0.045, 7.919], [8.206, 8.943, 8.246], [1.44, 9.669, 9.206], [0.126, 0.5, 6.005], [1.202, 4.577, 5.486], [2.591, 0.856, 7.791], [1.922, 4.606, 13.436], [9.595, 8.329, 7.668], [6.825, 8.054, 5.929], [4.723, 5.007, 18.21], [2.78, 1.459, 6.29], [4.504, 2.139, 9.334], [8.992, 4.563, 5.684], [6.965, 4.981, 13.658], [10.44, 6.802, 5.693], [0.411, 3.4, 11.754], [10.389, 5.257, 6.166], [3.646, 6.32, 15.86], [3.793, 6.082, 8.303], [7.926, 5.977, 14.523], [9.549, 3.471, 9.426], [6.48, 0.345, 13.288], [3.939, 5.173, 5.19], [8.042, 10.459, 7.681], [7.034, 8.044, 7.558], [0.086, 0.824, 7.617], [4.993, 6.322, 7.26], [9.786, 8.22, 6.052], [7.77, 4.099, 6.674], [8.112, 8.992, 9.847], [9.235, 4.966, 8.893], [4.843, 0.533, 9.405], [6.305, 4.276, 6.015], [5.329, 0.082, 6.296], [7.366, 2.816, 11.702], [7.97, 1.132, 6.569], [10.423, 5.112, 7.801], [2.166, 8.252, 11.352], [2.572, 6.299, 17.179], [9.232, 3.635, 19.752], [5.105, 7.114, 23.406], [8.792, 7.027, 19.778], [3.565, 3.567, 19.899], [9.978, 5.6, 17.279], [4.015, 0.248, 19.781], [6.445, 3.378, 19.636], [7.868, 1.862, 21.644], [1.148, 8.859, 23.032], [3.734, 0.11, 21.933], [4.23, 1.832, 17.546], [8.981, 3.612, 21.933], [4.852, 2.168, 19.325], [5.146, 5.357, 21.45], [-0.032, 7.461, 15.356], [4.538, 9.648, 17.344], [3.976, 7.024, 19.838], [7.547, 7.108, 23.458], [2.295, 0.11, 23.457], [2.619, 5.361, 21.645], [-0.224, 8.622, 17.868], [-0.146, 7.112, 23.404], [1.231, 4.22, 18.914], [5.105, 3.61, 23.408], [-0.103, 8.858, 21.447], [2.296, 3.61, 23.46], [1.147, 5.36, 23.032], [7.546, 0.109, 23.457], [6.4, 8.859, 23.034], [9.548, 1.976, 17.694], [1.148, 1.858, 23.033], [1.654, 2.102, 17.375], [-0.104, 5.361, 21.446], [7.908, 8.463, 16.773], [0.71, 9.021, 19.517], [2.425, 8.861, 18.368], [2.618, 1.861, 21.644], [7.87, 8.859, 21.643], [7.867, 5.361, 21.642], [-0.33, 5.553, 19.252], [5.212, 6.639, 16.059], [0.037, 2.991, 14.383], [1.205, 6.814, 19.537], [7.546, 3.612, 23.46], [5.146, 1.852, 21.45], [5.857, 4.617, 16.614], [-0.105, 1.851, 21.448], [2.776, 0.404, 17.569], [9.352, 10.244, 19.806], [6.398, 1.858, 23.034], [4.531, 8.897, 19.12], [1.43, 8.148, 16.496], [2.904, 5.44, 19.104], [0.52, 2.224, 18.963], [7.852, 2.289, 18.697], [3.733, 3.611, 21.937], [8.051, 9.164, 18.643], [2.296, 7.11, 23.458], [5.146, 8.858, 21.45], [1.956, 9.97, 15.94], [8.984, 0.111, 21.931], [6.398, 5.36, 23.035], [2.618, 8.86, 21.643], [-0.145, 3.612, 23.402], [3.733, 7.112, 21.934], [5.106, 0.111, 23.406], [-0.146, 0.11, 23.404], [6.98, 2.962, 17.094], [8.771, 6.778, 16.182], [6.388, 8.14, 19.083], [8.984, 7.111, 21.931], [2.684, 9.992, 13.317], [1.394, 0.436, 19.255], [2.341, 2.049, 13.328], [6.726, 6.183, 10.525], [5.824, 8.975, 15.528], [7.257, 0.372, 14.684], [3.74, 4.715, 15.512], [3.795, 3.664, 11.357], [4.106, 3.68, 13.47], [6.464, 5.863, 19.526], [7.028, 0.458, 18.735], [0.932, 6.148, 11.742], [7.32, 5.674, 17.401], [5.752, 5.518, 12.772], [8.478, 2.232, 15.301], [7.922, 4.058, 12.636], [1.253, 4.162, 16.147]]}, "run_times": ["melt and quench of 2 cells with the learned potential PET-MAD, 64 runs (161 atoms): 1,931 to 5,747 s each on 4 vCPUs (AMD EPYC, Intel Xeon).", "r²SCAN relaxation in VASP, 128 runs (161 atoms): 1,063 to 5,224 s each on 16 vCPUs (AMD EPYC, Intel Xeon).", "HSE06 single point in VASP, 4 runs (161 atoms): 1,303 to 2,457 s each on 16 vCPUs (AMD EPYC, Intel Xeon)."]}